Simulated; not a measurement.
{"series": "Cr on Ga in GaN", "what_changes": "the dopant's concentration, and with it the shape of its ordered array", "about": "These values are gathered from the members' own records, and the series may have further members that aren't given here. A pair of members is compared in the methods that have both. The methods disagree on it if two put it in opposite orders, each by more than any stated margin, and it's otherwise too close to tell if one is within that margin. Signs are counted likewise. A percentage is null where the mean size is within the margin. Agreement between methods doesn't show that they're right.", "quantities": [{"quantity": "free electrons for each dopant, with holes negative", "methods_and_checks": ["Plane-wave PAW calculations in VASP 6.6.1 (our patched build) of ordered supercells with the undoped lattice, on r²SCAN's structures (with rVV10 in a layered host), with no spin–orbit coupling. Our own script unfolds their bands onto the host's."], "members": [{"member": "1.39% of the Ga sites (6.1×10²⁰ cm⁻³)", "note": "It lowers its site's symmetry to the point group m. Another site or form lies close, and the other methods might prefer it. In r²SCAN, TASK and LAK it has a moment. In r²SCAN, TASK and LAK other states lie between the host's edges, so the cell's own gap is narrower.", "r²SCAN": 0.0, "TASK": 0.0, "LAK": 0.0}, {"member": "2.78% of the Ga sites (1.2×10²¹ cm⁻³)", "note": "It lowers its site's symmetry to the point group m. Another site or form lies close, and the other methods might prefer it. In HSE06, r²SCAN, TASK and LAK it has a moment. In HSE06, r²SCAN, TASK and LAK other states lie between the host's edges, so the cell's own gap is narrower.", "HSE06": 0.0, "r²SCAN": 0.0, "TASK": 0.0, "LAK": 0.0}, {"member": "6.25% of the Ga sites (2.7×10²¹ cm⁻³)", "note": "In HSE06, r²SCAN, TASK and LAK it has a moment. In HSE06 a band edge isn't well defined.", "HSE06": 0.0, "r²SCAN": 0.0, "TASK": 0.0, "LAK": 0.0}], "agreement": {"margin": 0.15, "all methods": {"on_each_member's_sign": {"agree": 0, "disagree": 0, "too_close_to_tell": 3}, "on_each_pair's_order": {"agree": 0, "disagree": 0, "too_close_to_tell": 3}}, "TASK against r²SCAN": {"on_each_member's_sign": {"agree": 0, "disagree": 0, "too_close_to_tell": 3}, "on_each_pair's_order": {"agree": 0, "disagree": 0, "too_close_to_tell": 3}, "mean_difference": 0.0, "mean_absolute_difference_as_percent_of_the_mean_size": null, "mean_absolute_difference_in_changes_between_members_as_percent_of_their_mean_size": null}, "LAK against r²SCAN": {"on_each_member's_sign": {"agree": 0, "disagree": 0, "too_close_to_tell": 3}, "on_each_pair's_order": {"agree": 0, "disagree": 0, "too_close_to_tell": 3}, "mean_difference": 0.0, "mean_absolute_difference_as_percent_of_the_mean_size": null, "mean_absolute_difference_in_changes_between_members_as_percent_of_their_mean_size": null}, "HSE06 against r²SCAN": {"on_each_member's_sign": {"agree": 0, "disagree": 0, "too_close_to_tell": 2}, "on_each_pair's_order": {"agree": 0, "disagree": 0, "too_close_to_tell": 1}, "mean_difference": 0.0, "mean_absolute_difference_as_percent_of_the_mean_size": null, "mean_absolute_difference_in_changes_between_members_as_percent_of_their_mean_size": null}}}, {"quantity": "the gap between the cell's own filled and empty bands, at the undoped lattice, in eV", "methods_and_checks": ["Plane-wave PAW calculations in VASP 6.6.1 (our patched build) of ordered supercells with the undoped lattice, on r²SCAN's structures (with rVV10 in a layered host), with no spin–orbit coupling. Our own script unfolds their bands onto the host's. It's over the k-points that were run, and counts the dopant's own bands. It's negative where they overlap, and isn't given where the carriers are clearly free or a band is partly filled. "], "members": [{"member": "1.39% of the Ga sites (6.1×10²⁰ cm⁻³)", "note": "It lowers its site's symmetry to the point group m. Another site or form lies close, and the other methods might prefer it. In r²SCAN, TASK and LAK it has a moment. In r²SCAN, TASK and LAK other states lie between the host's edges, so the cell's own gap is narrower.", "r²SCAN": 0.569, "TASK": 0.716, "LAK": 1.03}, {"member": "2.78% of the Ga sites (1.2×10²¹ cm⁻³)", "note": "It lowers its site's symmetry to the point group m. Another site or form lies close, and the other methods might prefer it. In HSE06, r²SCAN, TASK and LAK it has a moment. In HSE06, r²SCAN, TASK and LAK other states lie between the host's edges, so the cell's own gap is narrower.", "HSE06": 1.781, "r²SCAN": 0.425, "TASK": 0.491, "LAK": 0.897}, {"member": "6.25% of the Ga sites (2.7×10²¹ cm⁻³)", "note": "In HSE06, r²SCAN, TASK and LAK it has a moment. In HSE06 a band edge isn't well defined.", "HSE06": 0.711}], "agreement": {"margin": 0.01, "all methods": {"on_each_member's_sign": {"agree": 2, "disagree": 0}, "on_each_pair's_order": {"agree": 1, "disagree": 0}}, "TASK against r²SCAN": {"on_each_member's_sign": {"agree": 2, "disagree": 0}, "on_each_pair's_order": {"agree": 1, "disagree": 0}, "mean_difference": 0.107, "mean_absolute_difference_as_percent_of_the_mean_size": 21.4, "mean_absolute_difference_in_changes_between_members_as_percent_of_their_mean_size": 56.3}, "LAK against r²SCAN": {"on_each_member's_sign": {"agree": 2, "disagree": 0}, "on_each_pair's_order": {"agree": 1, "disagree": 0}, "mean_difference": 0.467, "mean_absolute_difference_as_percent_of_the_mean_size": 93.9, "mean_absolute_difference_in_changes_between_members_as_percent_of_their_mean_size": 7.6}}}, {"quantity": "the change in the gap between the host's band edges, at the undoped lattice, in eV", "methods_and_checks": ["Plane-wave PAW calculations in VASP 6.6.1 (our patched build) of ordered supercells with the undoped lattice, on r²SCAN's structures (with rVV10 in a layered host), with no spin–orbit coupling. Our own script unfolds their bands onto the host's. None of these functionals has the carriers' dynamical screening, which narrows a real doped crystal's gap, and only the hybrid has part of their exchange. The gap's narrowing by carriers missed our check: for Si in β-Ga₂O₃ and Zn in GaAs, HSE06 gave only about 12% of that inferred from measurements, and the meta-GGAs about 5%. For 11 isovalent dopants in tetrahedral hosts and In₂O₃, HSE06's change of gap, with the lattice free, always had the measured sign, and a median error of 0.02 eV, or 18% (15 to 34% in the meta-GGAs). It missed our check on the differences between one host's dopants. The array's shape matters. For 147 dopants in two shapes of cell, scaled to one concentration, r²SCAN's change of gap differed by a median of 0.012 eV (28% of it), and for one in ten by over 0.04 eV, or more than its own size. The edges are the host's own, at Γ and at Γ, and each is the mean of any states that the dopant splits, at one k-point of the cell. Its own states, a split-off one or another valley may lie further into the gap."], "members": [{"member": "1.39% of the Ga sites (6.1×10²⁰ cm⁻³)", "note": "It lowers its site's symmetry to the point group m. Another site or form lies close, and the other methods might prefer it. In r²SCAN, TASK and LAK it has a moment. In r²SCAN, TASK and LAK other states lie between the host's edges, so the cell's own gap is narrower.", "r²SCAN": 0.07, "TASK": 0.071, "LAK": 0.069}, {"member": "2.78% of the Ga sites (1.2×10²¹ cm⁻³)", "note": "It lowers its site's symmetry to the point group m. Another site or form lies close, and the other methods might prefer it. In HSE06, r²SCAN, TASK and LAK it has a moment. In HSE06, r²SCAN, TASK and LAK other states lie between the host's edges, so the cell's own gap is narrower.", "HSE06": 0.121, "r²SCAN": 0.125, "TASK": 0.129, "LAK": 0.121}, {"member": "6.25% of the Ga sites (2.7×10²¹ cm⁻³)", "note": "In HSE06, r²SCAN, TASK and LAK it has a moment. In HSE06 a band edge isn't well defined.", "r²SCAN": 0.229, "TASK": 0.244, "LAK": 0.227}], "agreement": {"margin": 0.01, "all methods": {"on_each_member's_sign": {"agree": 3, "disagree": 0}, "on_each_pair's_order": {"agree": 3, "disagree": 0}}, "TASK against r²SCAN": {"on_each_member's_sign": {"agree": 3, "disagree": 0}, "on_each_pair's_order": {"agree": 3, "disagree": 0}, "mean_difference": 0.00667, "mean_absolute_difference_as_percent_of_the_mean_size": 4.7, "mean_absolute_difference_in_changes_between_members_as_percent_of_their_mean_size": 8.8}, "LAK against r²SCAN": {"on_each_member's_sign": {"agree": 3, "disagree": 0}, "on_each_pair's_order": {"agree": 3, "disagree": 0}, "mean_difference": -0.00233, "mean_absolute_difference_as_percent_of_the_mean_size": 1.7, "mean_absolute_difference_in_changes_between_members_as_percent_of_their_mean_size": 1.9}}}, {"quantity": "the change in the gap once the lattice is free, in eV", "methods_and_checks": ["Plane-wave PAW calculations in VASP 6.6.1 (our patched build) of ordered supercells with the undoped lattice, on r²SCAN's structures (with rVV10 in a layered host), with no spin–orbit coupling. Our own script unfolds their bands onto the host's. None of these functionals has the carriers' dynamical screening, which narrows a real doped crystal's gap, and only the hybrid has part of their exchange. The gap's narrowing by carriers missed our check: for Si in β-Ga₂O₃ and Zn in GaAs, HSE06 gave only about 12% of that inferred from measurements, and the meta-GGAs about 5%. For 11 isovalent dopants in tetrahedral hosts and In₂O₃, HSE06's change of gap, with the lattice free, always had the measured sign, and a median error of 0.02 eV, or 18% (15 to 34% in the meta-GGAs). It missed our check on the differences between one host's dopants. The array's shape matters. For 147 dopants in two shapes of cell, scaled to one concentration, r²SCAN's change of gap differed by a median of 0.012 eV (28% of it), and for one in ten by over 0.04 eV, or more than its own size. The edges are the host's own, at Γ and at Γ, and each is the mean of any states that the dopant splits, at one k-point of the cell. Its own states, a split-off one or another valley may lie further into the gap. To that is added the undoped host's change of gap, in r²SCAN, under the strain that would free the doped cell."], "members": [{"member": "1.39% of the Ga sites (6.1×10²⁰ cm⁻³)", "note": "It lowers its site's symmetry to the point group m. Another site or form lies close, and the other methods might prefer it. In r²SCAN, TASK and LAK it has a moment. In r²SCAN, TASK and LAK other states lie between the host's edges, so the cell's own gap is narrower.", "r²SCAN": 0.07, "TASK": 0.07, "LAK": 0.068}, {"member": "2.78% of the Ga sites (1.2×10²¹ cm⁻³)", "note": "It lowers its site's symmetry to the point group m. Another site or form lies close, and the other methods might prefer it. In HSE06, r²SCAN, TASK and LAK it has a moment. In HSE06, r²SCAN, TASK and LAK other states lie between the host's edges, so the cell's own gap is narrower.", "HSE06": 0.118, "r²SCAN": 0.122, "TASK": 0.126, "LAK": 0.119}, {"member": "6.25% of the Ga sites (2.7×10²¹ cm⁻³)", "note": "In HSE06, r²SCAN, TASK and LAK it has a moment. In HSE06 a band edge isn't well defined.", "r²SCAN": 0.221, "TASK": 0.237, "LAK": 0.219}], "agreement": {"margin": 0.01, "all methods": {"on_each_member's_sign": {"agree": 3, "disagree": 0}, "on_each_pair's_order": {"agree": 3, "disagree": 0}}, "TASK against r²SCAN": {"on_each_member's_sign": {"agree": 3, "disagree": 0}, "on_each_pair's_order": {"agree": 3, "disagree": 0}, "mean_difference": 0.00667, "mean_absolute_difference_as_percent_of_the_mean_size": 4.8, "mean_absolute_difference_in_changes_between_members_as_percent_of_their_mean_size": 10.6}, "LAK against r²SCAN": {"on_each_member's_sign": {"agree": 3, "disagree": 0}, "on_each_pair's_order": {"agree": 3, "disagree": 0}, "mean_difference": -0.00233, "mean_absolute_difference_as_percent_of_the_mean_size": 1.7, "mean_absolute_difference_in_changes_between_members_as_percent_of_their_mean_size": 0.7}}}, {"quantity": "the lattice's mean linear strain over the dopants' density, in Å³", "methods_and_checks": ["r²SCAN in VASP 6.6.1 (our patched build): the stress of an ordered supercell, relaxed at the undoped lattice, over the host's stiffness. Against measured lattices, for 17 dopants in Si, Ge, diamond, GaAs, GaSb and two oxides, the median error in the strain over the dopants' density was 0.25 Å³, or 9%, with every sign right, which passed our check. In those oxides, Nb's in SrTiO₃ was 1% too large, and Sn's in In₂O₃ 37% too small. It has no layered host."], "members": [{"member": "1.39% of the Ga sites (6.1×10²⁰ cm⁻³)", "note": "It lowers its site's symmetry to the point group m. Another site or form lies close, and the other methods might prefer it. In r²SCAN, TASK and LAK it has a moment. In r²SCAN, TASK and LAK other states lie between the host's edges, so the cell's own gap is narrower.", "r²SCAN": 0.4}, {"member": "2.78% of the Ga sites (1.2×10²¹ cm⁻³)", "note": "It lowers its site's symmetry to the point group m. Another site or form lies close, and the other methods might prefer it. In HSE06, r²SCAN, TASK and LAK it has a moment. In HSE06, r²SCAN, TASK and LAK other states lie between the host's edges, so the cell's own gap is narrower.", "r²SCAN": 0.41}, {"member": "6.25% of the Ga sites (2.7×10²¹ cm⁻³)", "note": "In HSE06, r²SCAN, TASK and LAK it has a moment. In HSE06 a band edge isn't well defined.", "r²SCAN": 0.39}]}]}